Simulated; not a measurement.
{"formula": "NaPrGeS4", "space_group": "P2_1/m", "property": "Bader charges", "method": {"name": "r²SCAN, with Bader's analysis of the density", "program": "our DFT code", "known_error": "In our tests on ten compounds of lanthanides with 4f in the core, our DFT code's charge on the lanthanide was 0.03 to 0.08 e higher than VASP's, and no other element's differed by more."}, "notes": ["A Bader charge is not an oxidation state: in a salt it's usually smaller, and in an alloy it also counts how the atoms share the space.", "Our own script averages the atoms' charges, and gives any maximum of the density on a bond between two like atoms of a non-metal or metalloid to those atoms.", "The remaining notes are on the crystal's structure and ground state.", "Pr is calculated as trivalent, with its 4f electrons held in the core, so their moment and levels are left out. Its PAW file is pslibrary's, regenerated with an added f projector that was set by agreement with VASP.", "The gap in r²SCAN is usually too narrow, but the 4f levels that are left out, above all Pr's and Tb's, can really lie inside a wide gap, and make the real one narrower still."], "structure": {"cell": {"a": 6.63, "b": 6.66, "c": 8.008, "beta": 105.78}, "sites": [["Na", "2e", 0.2503, 0.25, 0.0626], ["Pr", "2e", 0.2272, 0.25, 0.558], ["Ge", "2e", 0.7673, 0.25, 0.6973], ["S", "2e", 0.5636, 0.25, 0.8685], ["S", "2e", 0.5898, 0.25, 0.4188], ["S", "4f", 0.0097, 0.0046, 0.2582]], "relaxed_in": "r²SCAN", "starting_structure": "a calculated one from the Alexandria database"}, "values": {"mean_charges_e": {"Na": 0.9, "Pr": 2.0, "Ge": 1.41, "S": -1.08}, "mean_basin_volumes_Å3": {"Na": 10.5, "Pr": 19.9, "Ge": 12.1, "S": 31.9}}, "ground_state": {"method": "r²SCAN", "program": "our DFT code", "energy_above_hull_meV_per_atom": 11, "magnetic_order_without_4f_moments": "none"}, "run_times": {"this_property": ["Our DFT code, r²SCAN single point with Bader charges (14 atoms, 120 k-points): 13 s on 16 vCPUs (Intel Xeon)."]}}